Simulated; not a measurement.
{"formula": "VN", "space_group": "Fm-3m", "property": "vacancy", "of": {"defect": "V vacancy", "charge": 0}, "method": {"name": "r²SCAN supercell, relaxed in a fixed cell", "program": "dft", "known_error": "In 25 pure metals the vacancy's energy was 0.3 eV from the measured one on average and up to 1.1 eV off; no alloy or metallic compound was checked, and of magnetic compounds only two oxides, whose O vacancies were 0.3 and 0.9 eV too high."}, "notes": ["It is in an antiferromagnetic supercell of 88 atoms that repeats every 9.7 Å.", "In the compound the chemical potential of V is at most its element's, and wherever it is lower, the vacancy costs less by as much.", "The remaining notes are on the crystal's structure and ground state.", "A real form can lie above another if it is made at high pressure or temperature. DFT can also misrank two forms, as r²SCAN puts rutile above anatase, and hcp Co above bcc.", "r²SCAN can give a metal moments that are too large, or that the real one lacks, and can choose the wrong order."], "caution": "Some of these results are doubtful; see the notes after them.", "structure": {"cell": {"a": 4.148}, "sites": [["V", "4a", 0, 0, 0], ["N", "4b", 0.5, 0.5, 0.5]], "relaxed_in": "r²SCAN", "starting_structure": "a measured one from the Crystallography Open Database"}, "values": {"formation_energy_with_its_atom_put_in_its_element_eV": 1.78, "the_same_with_no_atom_moved_eV": 3.06, "element_as": "bcc V (space group Im-3m)", "change_of_net_moment_muB": 0.3}, "ground_state": {"method": "r²SCAN", "program": "dft", "energy_above_hull_meV_per_atom": 132, "magnetic_order": "antiferromagnetic"}, "notes_on_the_results": {"notes": ["Relaxing moves the nearest atoms: 6 N by 0.02 Å outwards on average.", "A learned potential (PET-OMat) finds the crystal itself ready to distort, which may be its own error, so DFT started from the undistorted crystal. Other minima weren't looked for, and one may be lower.", "The remaining notes are on the crystal's structure and ground state.", "The crystal lies 132 meV per atom above another structure of this formula, one from the Materials Project in space group P-6m2.", "In its magnetic order, a distortion strains the crystal by up to 2.0%, which is averaged out in the structure that is given."]}, "run_times": {"this_property": ["The learned potential PET-OMat, relaxations of a supercell with a vacancy (87 atoms, 1 defect position): 24 s on 16 vCPUs (Intel Xeon).", "r²SCAN relaxation in a fixed cell, 2 runs (3×3×3 k-mesh, spin-polarised): 14 min (88 atoms, 4 steps) and 45 min (87 atoms, 20 steps) on 16 vCPUs.", "r²SCAN single point, 2 runs (spin-polarised): 78 s (4 atoms, 4,620 k-points) and 2.9 min (87 atoms, 3×3×3 k-mesh) on 16 vCPUs (AMD EPYC).", "r²SCAN single point (4 atoms, 594 k-points, spin-polarised): 21 s on 4 vCPUs (AMD EPYC).", "r²SCAN single point (87 atoms, 210 k-points, spin-polarised): 2.4 h on 32 vCPUs (AMD EPYC).", "Together these used 95 vCPU-hours.", "Its runs, timed or not, include those on the perfect crystal, but not any shared ones behind its element's energy."]}}